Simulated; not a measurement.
{"formula": "Sc4RhPd2", "space_group": "Cmmm", "property": "optical response and colour of a metal", "method": {"name": "r²SCAN", "program": "dft", "known_error": "In our tests on 21 metals, its reflectance near 633 nm missed the measured one by 4 percentage points in the median, but by 19 to 28 in copper, TiN and AuAl₂, and in an earlier test by 38 in VN."}, "notes": ["The spectrum is that of independent particles, without local fields or spin–orbit coupling. The free electrons' damping isn't calculated, but taken as 0.1 eV. The transitions between bands are smeared by 0.1 eV, and their lifetimes, which would smooth peaks and dips, are left out.", "A reflectance is a flat surface's at normal incidence, and the colour is that of its mirror reflection in daylight. They and ε are means over polarisations. The film is free-standing and has that mean ε, and the sunlight is AM1.5G. The sphere is far smaller than the wavelength, and a value for a range is a mean over photon energy. The dip is the lowest clear local minimum from 390 to 750 nm, and its place is only rough.", "The lowest plasmon is taken as the first energy at which ε₁ rises through zero with an ε₂ under 2, or under 5 if that zero is sharp. The strongest peak of energy loss can lie far higher. Over 8 eV ε₁ often grazes zero, so the plasmon can be many eV wide, and another zero could have counted. Its energy hasn't been tested against measurement."], "values": {"unscreened_plasma_energy_of_free_electrons_eV": 4.07, "least_unscreened_plasma_energy_over_polarisations_eV": 2.94, "polarisation_of_plasmon_and_onset": "along a", "lowest_plasmon_eV": 10.96, "interband_onset_eV": null, "reflectance_percent": {"450 nm": 33, "550 nm": 47, "633 nm": 57, "650 nm": 58}, "permittivity_at_633_nm": {"ε1": -5.8, "ε2": 12}, "dip_in_reflectance": {"wavelength_nm": 430, "reflectance_percent": 32}, "interband_ε2": {"0.5 eV": 36, "0.75 eV": 41, "1 eV": 41, "1.25 eV": 24, "1.5 eV": 20, "2 eV": 12, "3 eV": 7.9, "5 eV": 11}, "plasmonic_quality_−ε1/ε2_at_633_nm": 0.47, "colour_CIELAB": {"L*": 75, "a*": 3, "b*": 17, "C*": 17}, "sunlight_absorbed_by_an_opaque_piece_percent": 43, "daylight_through_a_10_nm_film_percent": 42, "width_of_hyperbolic_range_eV": 0.0, "absorption_of_a_small_sphere_in_water_um2_per_um3": {"400 to 700 nm": 24, "700 to 1350 nm": 6.1}, "mean_interband_ε2_from_800_to_2500_nm": 33}, "structure": {"cell": {"a": 6.517, "b": 9.197, "c": 4.536}, "sites": [["Sc", "4e", 0.25, 0.25, 0], ["Sc", "4h", 0.253, 0, 0.5], ["Rh", "2a", 0, 0, 0], ["Pd", "4j", 0, 0.2435, 0.5]], "relaxed_in": "r²SCAN", "starting_structure": "a calculated one from the Alexandria database"}, "ground_state": {"method": "r²SCAN", "program": "dft", "energy_above_hull_meV_per_atom": 62, "magnetic_order": "none"}, "notes_on_the_results": {"notes": ["The free electrons' plasma energy is 4.07 eV (4.9 along a, 4.1 along b and 2.9 along c). The plasmon is given for light polarised along a, where the crystal conducts best. That polarisation's ε₁ first rises through zero at 2.25 eV, but with an ε₂ of 7.8 that is too damped to count as a plasmon. The lowest zero that is sharp, or has little loss, is the plasmon at 10.96 eV.", "Up to 8 eV, the mean ε₂ of the transitions between bands has local peaks of 45 at 0.9 eV and 11 at 4.8 eV. For light polarised along a, the ε₂ of the transitions between bands is already over 1 at 0.3 eV, the lowest energy that is looked at, so no onset is given. A clear window, in which it stays under 1 just above the plasmon, is looked for only where the plasmon lies under 5 eV.", "At 633 nm, depending on the polarisation, it reflects 53% along a, 57% along b and 62% along c, a contrast of 9 points.", "Between 0.5 and 5 eV, a small sphere of it in water absorbs with its most prominent peak at 2.54 eV, where its cross-section for each volume is 29 μm² per μm³ and ε is −1.6 + 7.7i for the polarisation that absorbs most. By 5 eV that cross-section has risen further, to 48. The sphere's plasmon needs ε₁ near −3.5 and a small ε₂.", "From 4.36 eV to 4.91 eV, ε₁ is negative for one polarisation and positive for another, and that is the widest of several such stretches. But to count as hyperbolic it has to be larger in size than ε₂ in both, and no such range is 0.05 eV wide. Within that stretch it comes nearest at 4.77 eV, where ε is 1.5 + 13i along a, −1.2 + 10i along b and 0.18 + 11i along c."]}, "run_times": {"this_property": ["r²SCAN single point with independent-particle optics (7 atoms, 420 k-points, 210-point k-mesh for the optics, 125 bands, k·p interpolation between the k-points): 65 s on 4 vCPUs (Intel Xeon)."]}}